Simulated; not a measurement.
{"formula": "SiS2", "space_group": "P2_1/c", "property": "surface energy and band edges", "of": {"face": "(1 0 0)", "termination": "half a plane of Si, with 0.5 S (out of 2 S) at 0.35 Å, 1.5 S (out of 2 S) at 1.64 Å, half a plane of Si at 1.95 Å and S at 2.74 Å beneath it as cut"}, "method": {"name": "r²SCAN on a slab, with HSE06 for the band edges that are marked so", "program": "dft", "known_error": "In our tests on ten faces, ionisation energies were on average 0.4 eV off in HSE06 and 0.8 in r²SCAN, and up to 1.1 and 1.7 too low (MgO), and seven faces' affinities 0.3 and 0.4 eV off on average, and up to 0.9 and 1.2; the surface energy is untested."}, "notes": ["The band edges are the crystal's own, and leave out the face's states in the gap.", "The cut isn't flat, but goes round some atoms.", "The cut breaks 3.5 Si–S (2.14 Å) bonds per nm², for the two new faces together.", "The slab is bare and stoichiometric. A learned potential (PET-OMat) chose its cut and starting positions, from which r²SCAN relaxed it, with its middle held. A reconstruction may have been missed.", "The remaining notes are on the crystal's structure and ground state.", "The gap in r²SCAN is typically 20 to 30% too narrow, by our tests."], "caution": "The crystal's structure or ground state is in some doubt; see the notes after the results.", "values": {"surface_energy_J_per_m2": 0.46, "ionisation_energy_eV": 6.62, "electron_affinity_eV": 3.44, "ionisation_energy_hse06_eV": 7.05, "electron_affinity_hse06_eV": 3.19, "gap_at_face_eV": 2.98, "filled_surface_states_above_valence_top_eV": 0.2, "tensile_surface_stress_averaged_over_directions_N_per_m": 0.1, "outer_atoms_move_out_from_slab_middle_A": {"Si": 0.06}}, "structure": {"cell": {"a": 7.39, "b": 7.52, "c": 15.081, "beta": 101.89}, "sites": [["Si", "4e", 0.0591, 0.1406, 0.3365], ["Si", "4e", 0.1966, 0.1294, 0.6645], ["Si", "4e", 0.3653, 0.1295, 0.0009], ["S", "4e", 0.0863, 0.611, 0.9036], ["S", "4e", 0.0894, 0.1276, 0.921], ["S", "4e", 0.2242, 0.6228, 0.2308], ["S", "4e", 0.2554, 0.1409, 0.2495], ["S", "4e", 0.4054, 0.1372, 0.5843], ["S", "4e", 0.4143, 0.6184, 0.5713]], "relaxed_in": "r²SCAN", "starting_structure": "a calculated one from the Materials Project", "slab": {"atoms": 108, "thickness_A": 21.7, "surface_cell": {"a": 7.52, "b": 15.08, "gamma": 90.0}}}, "ground_state": {"method": "r²SCAN", "program": "dft", "energy_above_hull_meV_per_atom": 18, "magnetic_order": "none"}, "notes_on_the_results": {"notes": ["Relaxing forms new S–S bonds of 2.08 Å.", "Another cut of this face gives 0.46 J/m².", "The remaining notes are on the crystal's structure and ground state.", "The crystal lies 18 meV per atom above another structure of this formula, one built by analogy with a form of GeS₂, in space group P2_1/c too, whose strongest bonds, judged by their lengths, form layers.", "Another structure of this formula, a measured one (COD 1010272) in space group Ibam, whose strongest bonds, judged by their lengths, form chains, lies 16 meV per atom below the crystal."]}, "run_times": {"this_property": ["The learned potential PET-OMat, first guess at the structure, which DFT may not use (36 atoms): 10 s on 4 vCPUs (AMD EPYC).", "The learned potential PET-OMat, screening and relaxations of candidate slabs, 4 runs: from 2.9 min (at most 128 atoms, 1 face) to 13 min (at most 128 atoms, 14 faces) on 16 vCPUs (AMD EPYC), summing to 23 min.", "r²SCAN relaxation in a fixed cell, 8 runs (cell with vacuum): from 43 s (72 atoms, 6 k-points, 7 steps) to 1.8 min (108 atoms, 6 k-points, 5 steps) on 16 vCPUs (AMD EPYC), summing to 10 min.", "r²SCAN single point, 15 runs: from 10 s (36 atoms, 24 k-points) to 75 s (180 atoms, 4 k-points, cell with vacuum) on 16 vCPUs, summing to 8.0 min.", "r²SCAN single point with band energies, 4 runs (bands at 14 k-points, cell with vacuum): from 87 s (108 atoms, 6 k-points) to 5.0 min (180 atoms, 4 k-points) on 16 vCPUs (AMD EPYC), summing to 12 min.", "r²SCAN single point with band energies, 2 runs (36 atoms, bands at 1 k-point): 16 s (9 k-points) and 21 s (12 k-points) on 4 vCPUs (AMD EPYC).", "HSE06 single point with band energies (36 atoms, 9 k-points, bands at 1 k-point): 24 s on 32 vCPUs (AMD EPYC).", "HSE06 single point, 3 runs (2 k-points, cell with vacuum): from 14 min (72 atoms) to 88 min (108 atoms) on 32 vCPUs, summing to 1.9 h.", "HSE06 single point (72 atoms, 2 k-points, cell with vacuum): 49 min on 16 vCPUs (AMD EPYC).", "Together these used 89 vCPU-hours.", "These runs were for 4 cuts of its faces together."]}}